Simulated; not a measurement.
{"formula": "Ti2Mn2CoRhSi2", "space_group": "P-4m2", "property": "Bader charges", "method": {"name": "r²SCAN, with Bader's analysis of the density", "program": "our DFT code", "known_error": "In our tests on over 100 crystals, our DFT code's and VASP's mean charges of an element differed by 0.01 e in the median, and by about 0.3 e at most, in perchlorates, where our DFT code's match a calculation with all the electrons."}, "notes": ["Sites are numbered by element in the order of the structure's list, and are given only where an element's atoms differ by 0.05 e or more.", "A Bader charge is not an oxidation state: in a salt it's usually smaller, and in an alloy it also counts how the atoms share the space.", "Our own script averages the atoms' charges, and gives any maximum of the density on a bond between two like atoms of a non-metal or metalloid to those atoms.", "The remaining notes are on the crystal's structure and ground state.", "r²SCAN puts the magnetic metals Cr, Fe and Co too low in energy beside many of their compounds, so one that has been made can seem unstable, most of all where that element is among its competing phases.", "In an intermetallic compound, boride, carbide or silicide of a transition metal, the gap in r²SCAN can be too wide as well as too narrow."], "values": {"mean_charges_e": {"Ti": 1.36, "Mn": -0.2, "Co": -0.75, "Rh": -1.27, "Si": -0.15}, "charges_of_unlike_sites_e": {"Mn1": -0.24, "Mn2": -0.16}, "mean_basin_volumes_Å3": {"Ti": 8.6, "Mn": 11.8, "Co": 12.9, "Rh": 16.6, "Si": 12.9}}, "structure": {"cell": {"a": 4.078, "c": 5.778}, "sites": [["Ti", "2g", 0, 0.5, 0.2431], ["Mn", "1a", 0, 0, 0], ["Mn", "1c", 0.5, 0.5, 0.5], ["Co", "1b", 0.5, 0.5, 0], ["Rh", "1d", 0, 0, 0.5], ["Si", "2g", 0, 0.5, 0.7559]], "relaxed_in": "r²SCAN", "starting_structure": "a calculated one from the Open Quantum Materials Database"}, "ground_state": {"method": "r²SCAN", "program": "our DFT code", "energy_above_hull_meV_per_atom": 83, "magnetic_order": "none"}, "run_times": {"this_property": ["Our DFT code, r²SCAN single point with Bader charges (8 atoms, 392 k-points): 30 s on 4 vCPUs (AMD EPYC)."]}}